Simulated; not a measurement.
{"material": "amorphous Al₅₂B₄₈ oxynitride with 49% N", "family": "silicate glasses and oxynitrides", "design": {"base": "Al", "second": "B", "second_percent": 48, "third": null, "third_percent": 0, "fourth": null, "fourth_percent": 0, "nitrogen": 49}, "nominal_atomic_percent": {"Al": 23.58, "B": 21.77, "N": 26.78, "O": 27.87}, "method": "One cell of this glass, which learned potentials quenched from the melt and DFT then relaxed. One cell's values scatter about the glass's. Springs kept the hot anions from pairing. So fast a quench leaves more disorder than a real glass has, and the composition may really crystallise or unmix. VASP then calculated the cells in r²SCAN+rVV10 at one k-point, without spin. A cell counts as relaxed if no force is over 0.15 eV/Å. A learned potential proposes how the ions follow a strain or a field, and directions in which it slides are pinned. That can leave one cell's modulus a fifth too high. The moduli are Voigt's averages, an upper bound. Neighbours are counted within 1.32 times the cation's usual distance to its three nearest anions, and their means are over the cations. The mean bond length averages each kind of bond's median. The formation energy is from the elements' crystals and molecules, whose runs had their own cutoff and k-meshes, with no correction. The electrons' responses are plain r²SCAN's. The spectrum is of independent electrons on a finer mesh, with the empty bands raised by HSE06's shift. Tauc's line is fitted where α is 30,000 to 200,000 per cm, and no gap is given where it ends well below the cells' lowest transitions. The index is at 633 nm, from ε∞ in a finite field, with that spectrum's dispersion.", "check_against_measurements": {"summary": "Against measurements on dense films and bulk glasses of oxides and oxynitrides, this method's mean error, and its root-mean-square error in a change, were: density 1% low and 5% (45 cases); Young's modulus 18% low and 21% (29 cases); index 1% high and 3% (34 cases); dielectric constant κ 3% low and 37% (76 cases); Tauc gap 13% low and 23% (31 cases, and 1 with no value). Over amorphous materials of all sorts, they were 1% high and 2% for 50 bond lengths, and 1% high and 13% for 53 coordination numbers. No formation energy or thermal conductivity was compared.", "properties": {"density": {"bar": "met", "least_change_taken_as_resolved": "12%"}, "Young's modulus": {"bar": "missed, with an error in a change of 21% (23% among films), against a bar of 11% and 64% for predicting no change", "least_change_taken_as_resolved": "26%"}, "refractive index": {"bar": "missed, with an error in a change of 4.1% among films, against a bar of 3.5% and 19% for predicting no change", "least_change_taken_as_resolved": "7%"}, "dielectric constant κ": {"bar": "missed, with an error in a change of 37% (45% among films), against a bar of 15% and 90% for predicting no change", "least_change_taken_as_resolved": "45%"}, "Tauc gap": {"bar": "missed, with an error in a change of 23%, against a bar of 9% and 39% for predicting no change", "least_change_taken_as_resolved": "26%"}, "mean bond length": {"bar": "missed, with an error in a change of 2.7% among films, against a bar of 2% and 22% for predicting no change", "least_change_taken_as_resolved": "4%"}, "mean coordination number": {"bar": "missed, with an error in a change of 13% (15% among films), against a bar of 10% and 69% for predicting no change", "least_change_taken_as_resolved": "17%"}}}, "atoms_in_the_cell": {"Al": 23, "B": 21, "N": 26, "O": 27}, "density_g_per_cm3": 2.692, "youngs_modulus_gpa": 148.717, "mean_coordination": 3.659, "mean_bond_length_angstrom": 1.672, "formation_energy_ev_per_atom": -2.004, "static_dielectric_constant": 7.139, "refractive_index": 1.812, "tauc_gap_ev": 4.463, "bulk_modulus_gpa": 122.192, "shear_modulus_gpa": 57.324, "electronic_dielectric_constant": 3.204, "hse06_gap_between_levels_at_gamma_ev": 4.568, "failures": [], "structure_from_the_learned_potential": {"cubic_cell_side_angstrom": 10.042, "positions_angstrom": {"Al": [[3.544, 8.296, 3.811], [8.257, 3.564, 3.108], [4.777, 1.895, 10.007], [4.443, 6.732, 1.798], [6.884, 0.903, 4.734], [3.268, 9.463, 9.262], [3.695, 1.456, 4.07], [2.23, 2.458, 9.111], [2.098, 3.086, 6.206], [9.37, 1.194, 2.71], [4.973, 2.335, 7.095], [6.347, 1.227, 2.131], [9.541, 8.004, 3.712], [3.852, 3.575, 1.794], [0.348, 0.28, 5.635], [6.607, 8.51, 3.307], [2.487, 8.129, 6.606], [7.173, 5.171, 5.412], [7.463, 6.282, 1.631], [1.409, 3.6, 3.113], [9.675, 7.633, 7.005], [4.943, 6.785, 6.52], [0.123, 5.377, 4.85]], "B": [[1.073, 0.331, 0.702], [1.758, 6.278, 2.752], [2.834, 5.269, 7.417], [0.75, 4.148, 8.794], [5.706, 4.739, 3.226], [9.013, 5.084, 7.364], [1.76, 7.295, 8.829], [7.474, 8.049, 5.67], [6.925, 8.28, 8.235], [2.203, 8.177, 1.25], [4.507, 4.15, 5.495], [6.196, 4.135, 9.245], [0.143, 2.576, 0.932], [8.599, 4.768, 9.71], [7.54, 0.46, 9.371], [5.748, 6.641, 9.353], [6.487, 8.685, 0.588], [1.501, 9.741, 3.113], [7.823, 1.329, 6.948], [7.232, 2.428, 9.199], [2.668, 0.746, 7.159]], "N": [[1.954, 4.094, 7.832], [2.573, 7.852, 9.934], [5.8, 7.386, 8.145], [5.692, 4.418, 4.631], [2.713, 9.915, 3.856], [3.183, 9.526, 7.443], [7.163, 9.109, 9.426], [4.066, 5.092, 6.518], [4.655, 5.057, 2.358], [9.56, 4.811, 8.619], [0.77, 3.224, 9.885], [7.959, 1.381, 8.357], [9.882, 3.096, 2.345], [1.595, 1.346, 6.423], [7.525, 3.818, 9.691], [0.694, 6.618, 3.655], [7.723, 1.77, 3.275], [6.94, 9.165, 4.914], [1.479, 9.332, 1.663], [2.74, 7.316, 2.337], [3.907, 2.788, 5.545], [2.525, 6.635, 7.725], [6.019, 7.243, 0.661], [5.773, 2.824, 8.717], [0.142, 9.895, 3.755], [10.003, 1.135, 1.008]], "O": [[3.428, 3.051, 0.173], [6.553, 6.844, 5.614], [3.472, 1.764, 7.94], [7.039, 4.812, 2.586], [4.604, 0.178, 0.013], [8.8, 7.614, 5.279], [8.727, 0.965, 6.006], [8.028, 7.529, 2.754], [7.133, 1.368, 0.334], [5.351, 0.943, 3.715], [0.453, 7.637, 8.599], [1.223, 3.951, 4.862], [5.26, 2.452, 1.589], [5.079, 7.761, 3.121], [7.884, 8.308, 7.211], [2.851, 2.599, 2.943], [8.664, 5.779, 0.55], [0.828, 8.672, 6.186], [1.931, 0.659, 9.696], [8.609, 4.592, 4.519], [3.739, 7.656, 5.443], [7.743, 4.802, 7.014], [1.975, 5.01, 2.292], [9.88, 5.83, 6.531], [5.475, 5.284, 9.322], [6.561, 9.454, 1.761], [6.537, 1.659, 6.354]]}}, "structure_relaxed_by_dft": {"cubic_cell_side_angstrom": 10.046, "positions_angstrom": {"Al": [[3.56, 8.298, 3.822], [8.259, 3.571, 3.104], [4.791, 1.888, 10.024], [4.46, 6.726, 1.819], [6.884, 0.916, 4.745], [3.255, 9.469, 9.262], [3.697, 1.454, 4.074], [2.238, 2.453, 9.102], [2.103, 3.09, 6.199], [9.37, 1.196, 2.703], [4.982, 2.352, 7.1], [6.35, 1.238, 2.142], [9.541, 8.008, 3.707], [3.835, 3.573, 1.796], [0.354, 0.272, 5.634], [6.61, 8.526, 3.317], [2.483, 8.118, 6.602], [7.177, 5.174, 5.415], [7.47, 6.304, 1.627], [1.405, 3.601, 3.114], [9.673, 7.641, 7.005], [4.954, 6.786, 6.529], [0.119, 5.383, 4.856]], "B": [[1.065, 0.332, 0.688], [1.762, 6.279, 2.748], [2.851, 5.263, 7.425], [0.751, 4.147, 8.801], [5.712, 4.729, 3.23], [9.014, 5.083, 7.368], [1.756, 7.29, 8.83], [7.478, 8.062, 5.675], [6.93, 8.291, 8.25], [2.211, 8.186, 1.245], [4.52, 4.147, 5.492], [6.198, 4.142, 9.267], [0.141, 2.559, 0.916], [8.603, 4.777, 9.712], [7.556, 0.463, 9.385], [5.737, 6.654, 9.358], [6.466, 8.711, 0.596], [1.515, 9.751, 3.107], [7.843, 1.338, 6.961], [7.236, 2.443, 9.209], [2.674, 0.744, 7.153]], "N": [[1.966, 4.083, 7.837], [2.568, 7.848, 9.933], [5.794, 7.404, 8.152], [5.708, 4.397, 4.627], [2.724, 9.916, 3.853], [3.16, 9.523, 7.446], [7.165, 9.118, 9.44], [4.097, 5.088, 6.528], [4.65, 5.049, 2.378], [9.559, 4.802, 8.62], [0.766, 3.21, 9.876], [7.969, 1.387, 8.372], [9.887, 3.091, 2.333], [1.602, 1.346, 6.413], [7.529, 3.825, 9.718], [0.695, 6.621, 3.646], [7.73, 1.78, 3.287], [6.948, 9.18, 4.927], [1.512, 9.355, 1.653], [2.751, 7.321, 2.337], [3.908, 2.787, 5.544], [2.532, 6.627, 7.73], [6.005, 7.263, 0.666], [5.775, 2.826, 8.729], [0.15, 9.901, 3.743], [9.985, 1.115, 0.991]], "O": [[3.424, 3.028, 0.179], [6.554, 6.844, 5.615], [3.484, 1.76, 7.934], [7.047, 4.831, 2.579], [4.594, 0.169, 0.018], [8.804, 7.62, 5.274], [8.747, 0.964, 6.018], [8.033, 7.555, 2.75], [7.118, 1.374, 0.345], [5.355, 0.949, 3.733], [0.449, 7.642, 8.591], [1.224, 3.958, 4.862], [5.251, 2.454, 1.606], [5.092, 7.754, 3.139], [7.89, 8.311, 7.22], [2.837, 2.589, 2.946], [8.664, 5.808, 0.534], [0.83, 8.665, 6.174], [1.919, 0.66, 9.676], [8.614, 4.593, 4.519], [3.741, 7.646, 5.45], [7.742, 4.801, 7.015], [1.972, 5.006, 2.278], [9.882, 5.84, 6.537], [5.47, 5.292, 9.324], [6.548, 9.473, 1.78], [6.554, 1.684, 6.363]]}}, "run_times": ["melt and quench on the learned potential PET-MAD-S 1.6 (with VASP's single points, to correct its pressure), 6 runs (97 atoms): 5,882 to 7,537 s each on 4 vCPUs (AMD EPYC).", "r²SCAN+rVV10 relaxation in VASP, 6 runs (97 atoms): 179 to 412 s each on 16 vCPUs (AMD EPYC, Intel Xeon).", "r²SCAN response to a field in VASP, 4 runs (97 atoms): 398 to 866 s each on 16 vCPUs (AMD EPYC, Intel Xeon).", "r²SCAN+rVV10 force constants in VASP, 4 runs (97 atoms): 290 to 599 s each on 16 vCPUs (AMD EPYC, Intel Xeon).", "r²SCAN+rVV10 elastic constants in VASP, 6 runs (97 atoms): 483 to 672 s each on 16 vCPUs (AMD EPYC, Intel Xeon).", "HSE06 levels in VASP, 4 runs (97 atoms): 75 to 105 s each on 16 vCPUs (AMD EPYC, Intel Xeon).", "r²SCAN optical spectrum in VASP, 4 runs (97 atoms): 196 to 360 s each on 16 vCPUs (AMD EPYC, Intel Xeon)."]}